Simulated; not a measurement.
{"formula": "Bi2Ge3Te6", "space_group": "R3m", "property": "lattice thermal conductivity", "of": {"temperature_K": 600}, "method": {"name": "the phonons' Boltzmann equation with three-phonon, four-phonon and isotope scattering but none by electrons, and wave-like tunnelling between branches, on forces from r²SCAN+rVV10", "program": "The DFT code, phono3py 4.13 and FourPhonon 1.3, with our own scripts for the force constants", "known_error": "In our test of r²SCAN+rVV10 near 300 K on 14 crystals of layers or chains, and none of molecules, it was typically a factor of 1.4 from the measured value, and mostly too high. None of those was a metal or a magnet, or held hydrogen."}, "notes": ["The crystal is taken as perfectly ordered, and any mixing of its elements on one kind of site, as in a solid solution, would usually lower the conductivity, and greatly if their masses differ widely.", "The conductivity is a mean over directions, for the perfect lattice as it is at 0 K, whether or not that survives to this temperature.", "The force constants were fitted to the forces in 128 randomly displaced supercells, without the long-range forces of Born charges, which need a gap.", "The strongest bonds set the cubic forces' share, which says little of a loosely held atom.", "The carriers' medians are weighted by the heat that each mode carries, and that of the free path needn't be the product of the other two. These medians follow whichever modes still carry the heat, so more scattering can raise them.", "Branches are counted from the lowest at each wavevector.", "The phonons' mesh has 729 wavevectors, and a listed mode's share of the heat is that of all its equivalent wavevectors together. The modes nearest Γ also stand for the longer waves that the mesh misses, so their shares, and those of the lowest frequencies, depend on the mesh. The four-phonon rates are sampled at random, so the lifetime and share of a mode that is scattered mostly that way can be far off.", "Tunnelling between branches is in the conductivity, and is left out of the shares of the heat and of the medians. Tunnelling isn't calculated again for any figure in grains, with one isotope or without four-phonon scattering.", "The grains' walls are taken to scatter every phonon.", "The heat capacity and the diffusivity too are the vibrations' alone.", "The supercells' electrons are smeared by 0.2 eV, which weakens any anomaly that comes from the Fermi surface.", "Wavevectors q are in the reciprocal axes of the conventional cell.", "The vibrations are calculated without spin–orbit coupling, which can shift them with such heavy atoms.", "The remaining notes are on the crystal's structure and ground state.", "A real form can lie above another if it is made at high pressure or temperature. DFT can also misrank two forms, as r²SCAN puts rutile above anatase, and hcp Co above bcc."], "caution": "Some of these results are doubtful; see the notes after them.", "structure": {"cell": {"a": 4.242, "c": 64.66}, "sites": [["Bi", "3a", 0, 0, 0], ["Bi", "3a", 0, 0, 0.2679], ["Ge", "3a", 0, 0, 0.4504], ["Ge", "3a", 0, 0, 0.5398], ["Ge", "3a", 0, 0, 0.7281], ["Te", "3a", 0, 0, 0.0831], ["Te", "3a", 0, 0, 0.185], ["Te", "3a", 0, 0, 0.3615], ["Te", "3a", 0, 0, 0.6343], ["Te", "3a", 0, 0, 0.8051], ["Te", "3a", 0, 0, 0.9067]], "relaxed_in": "r²SCAN+rVV10", "starting_structure": "a calculated one from the Materials Project"}, "values": {"conductivity_W_per_m_K": 0.69, "conductivity_by_axis_W_per_m_K": {"a": 0.92, "b": 0.92, "c": null}, "isotopically_pure_conductivity_W_per_m_K": 0.7, "conductivity_in_100_nm_grains_W_per_m_K": 0.66, "lattice_thermal_diffusivity_mm2_per_s": 0.51, "isochoric_heat_capacity_MJ_per_m3_K": 1.35, "heat_carriers": {"median_free_path_nm": 4.6, "median_speed_km_per_s": 1.1, "median_lifetime_ps": 4.0, "percent_of_heat_capacity_that_carries_half_the_heat": 4.6}, "frequency_below_which_heat_is_carried_cm-1": {"50%": 42, "90%": 103}, "percent_of_heat_by_frequency_cm-1": {"0 to 20": 16, "20 to 40": 32, "40 to 60": 27, "60 to 80": 14, "80 to 100": 2, "100 to 120": 2, "120 to 140": 3, "140 to 160": 3, "over 160": 2}, "percent_of_heat_by_branch": {"1": 11, "2": 11, "3": 11, "4": 8, "5": 6, "6": 10, "7 to 33": 42}, "modes_that_carry_the_most_heat": [{"branch": 6, "at": "q = (1/9, 0, 0)", "equivalent_wavevectors": 6, "frequency_cm-1": 35, "speed_km_per_s": 2.6, "lifetime_ps": 5.4, "percent_of_heat": 1.6}, {"branch": 3, "at": "q = (0, 0, 1/3)", "equivalent_wavevectors": 2, "frequency_cm-1": 4, "speed_km_per_s": 2.3, "lifetime_ps": 200, "percent_of_heat": 1.5}, {"branch": 6, "at": "q = (1/9, 0, 1/3)", "equivalent_wavevectors": 6, "frequency_cm-1": 34, "speed_km_per_s": 2.5, "lifetime_ps": 5.7, "percent_of_heat": 1.5}, {"branch": 6, "at": "q = (1/9, 0, 2/3)", "equivalent_wavevectors": 6, "frequency_cm-1": 34, "speed_km_per_s": 2.3, "lifetime_ps": 5.8, "percent_of_heat": 1.1}, {"branch": 6, "at": "q = (0, 1/9, 1/3)", "equivalent_wavevectors": 6, "frequency_cm-1": 36, "speed_km_per_s": 2.4, "lifetime_ps": 5.0, "percent_of_heat": 1.1}, {"branch": 2, "at": "q = (0, 1/9, 2/3)", "equivalent_wavevectors": 6, "frequency_cm-1": 16, "speed_km_per_s": 1.5, "lifetime_ps": 13, "percent_of_heat": 1.1}, {"branch": 2, "at": "q = (0, 1/9, 1/3)", "equivalent_wavevectors": 6, "frequency_cm-1": 16, "speed_km_per_s": 1.7, "lifetime_ps": 8.7, "percent_of_heat": 1.1}, {"branch": 1, "at": "q = (0, 1/9, 1/3)", "equivalent_wavevectors": 6, "frequency_cm-1": 16, "speed_km_per_s": 1.5, "lifetime_ps": 11, "percent_of_heat": 1.1}], "heat_capacity_weighted_anharmonic_linewidth_percent_of_frequency": 4.6, "that_linewidth_without_four_phonon_scattering_percent": 3.0, "cubic_forces_at_classical_thermal_displacements_percent_of_harmonic": 29, "four_phonon_percent_of_heat_carrying_phonons_scattering": 20, "tunnelling_percent_of_conductivity": 19}, "ground_state": {"method": "r²SCAN+rVV10", "program": "dft", "energy_above_hull_meV_per_atom": 58, "magnetic_order": "none"}, "notes_on_the_results": {"notes": ["The lowest value by direction isn't settled, since much of it is tunnelling between modes, which this method overestimates across weakly bound layers or chains. So only the highest counts as a value.", "In r²SCAN+rVV10 the crystal has no gap, or one of under 0.1 eV. Heat that electrons carry, which is most of a good metal's, is left out, and so is their scattering of phonons. In our test, InAs, InSb and black phosphorus, whose calculated gaps are under 0.1 eV, came within 13% of their measured conductivities. Cu, TiC and θ-TaN came within 15% of the lattice's part in published calculations that have that scattering, but W was 4 times as high. Al was about 2 to 3.5 times as high as published even without it. TiN, HfN, TaC and NbC, which were checked for their high values, were 4 to 9 times as high as published lattice parts.", "The conductivity would be 25% higher without four-phonon scattering, and 4% lower in the relaxation-time approximation.", "At 600 K its phonons are strongly damped. Heat then also shifts their frequencies, which is left out, and can change the value by a third or more.", "A separate calculation of its harmonic spectrum, by frozen waves, found no imaginary mode at its own wavevectors.", "The remaining notes are on the crystal's structure and ground state.", "Another structure of this formula, one built by analogy with a form of Ge₃As₂Te₆, in space group R-3m, lies 15 meV per atom below the crystal.", "The ground state's bands, in r²SCAN+rVV10, touch or overlap only slightly, and that functional can close a real gap."]}, "run_times": {"this_property": ["Drawing of randomly displaced supercells: 1 s on 4 vCPUs (AMD EPYC).", "r²SCAN+rVV10 single point, 132 runs: from 26 s (44 atoms, 18 k-points) to 3.8 min (55 atoms, 24 k-points) on 16 vCPUs, summing to 2.0 h.", "phono3py and FourPhonon, phonon Boltzmann transport with three-phonon scattering and randomly sampled four-phonon processes, after a fit of force constants to given forces (11 atoms, 729 three-phonon q-points): 3.5 min on 16 vCPUs (AMD EPYC).", "Together these used 32 vCPU-hours."]}}